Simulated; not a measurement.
{"formula": "V4Mn5Si", "space_group": "P4/mmm", "property": "plasma frequency and Fermi velocity", "method": {"name": "r²SCAN", "program": "The DFT code and BoltzTraP2 26.3.1", "known_error": "In our tests on 28 metals, its plasma frequencies missed the measured ones by 13% in the median and were mostly too high, most of all in the magnets Fe and FeSn, at 1.7 and 2.6 times the measured."}, "notes": ["BoltzTraP2 interpolated the bands from 1020 irreducible k-points. The sums over the Fermi surface are at 300 K, without spin–orbit coupling. The plasma frequency is Drude's, unscreened. All electrons are taken to have one mean free path λ, which isn't calculated. Correlations that make electrons heavier are left out.", "These are the figures of the magnetic order that is given, and can change much with that order.", "The remaining notes are on the crystal's structure and ground state.", "r²SCAN can give a metal moments that are too large, or that the real one lacks, and can choose the wrong order.", "r²SCAN's large moments on V made several metals' volumes over 5% too large in our tests."], "structure": {"cell": {"a": 3.032, "c": 14.235}, "sites": [["V", "2g", 0, 0, 0.1043], ["V", "2g", 0, 0, 0.3122], ["Mn", "1c", 0.5, 0.5, 0], ["Mn", "2h", 0.5, 0.5, 0.2056], ["Mn", "2h", 0.5, 0.5, 0.4085], ["Si", "1b", 0, 0, 0.5]], "relaxed_in": "r²SCAN", "starting_structure": "a calculated one from the Alexandria database"}, "values": {"plasma_frequency_eV": 3.87, "rms_fermi_velocity_1e5_m_per_s": 4.53, "resistivity_times_mean_free_path_1e-16_ohm_m2": 16.0, "lowest_plasma_frequency_eV": 2.21, "highest_plasma_frequency_eV": 4.47, "resistivity_times_mean_free_path_along_best_axis_1e-16_ohm_m2": 12.5, "resistivity_times_mean_free_path_along_worst_axis_1e-16_ohm_m2": 36.3, "spin_polarisation_of_current_percent": 75}, "ground_state": {"method": "r²SCAN", "program": "dft", "energy_above_hull_meV_per_atom": 58, "magnetic_order": "ferrimagnetic"}, "notes_on_the_results": {"notes": ["The plasma frequency is 4.47 eV in the ab plane and 2.21 along c, with a root mean square of 3.87.", "The resistivity times λ is 12.5 × 10⁻¹⁶ Ω m² in the ab plane and 36.3 along c, with a harmonic mean of 16.0.", "The mean plasma frequency is 3.62 eV for the majority spin and 1.36 eV for the minority spin, which add in squares. In these sums the two spins have 0.27 and 0.09 states per eV and atom, with root-mean-square velocities of 4.92 and 3.12 × 10⁵ m/s. With one relaxation time, the current's spin polarisation is 75%, in favour of the majority spin."]}, "run_times": {"this_property": ["r²SCAN single point with band energies, 8 runs (10 atoms, 676 k-points, spin-polarised): from 18 s (bands at 77 k-points) to 24 s (bands at 320 k-points) on 16 vCPUs (AMD EPYC), summing to 2.7 min.", "BoltzTraP2, band interpolation and Boltzmann transport, 4 runs (10 atoms): from 6 s (16 bands, 77 irreducible k-points) to 11 s (18 bands, 1,020 irreducible k-points) on 4 vCPUs, summing to 32 s.", "Together these used 46 vCPU-minutes."]}}